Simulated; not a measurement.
{"formula": "CaRh3Ga2", "space_group": "P6/mmm", "property": "relaxed structure and formation energy", "method": {"name": "r²SCAN", "program": "dft", "known_error": "On alloys and other crystals with few anions or none in our tests, it missed measured formation enthalpies by 0.05 eV per atom and volumes by 1.5% on average. Its competing phases and elements may have used any of our builds. Put on one zero, their energies agreed within 0.13 meV per atom in nine of ten, but about one magnetic run in fifty ended in another state."}, "notes": ["A learned potential took the relaxation's first steps, and DFT finished it. No distortion of lower symmetry was looked for, except any that an order of spins or orbitals brings, so the crystal may be unstable against one.", "The hull is built from a list of measured and predicted phases of these elements, in the same method. Most of those were relaxed by a learned potential and then loosely by DFT, which in a few left the potential's cell as it was.", "In our tests the cohesive energies of 22 transition metals missed by 0.4 eV per atom on average, and a compound carries its elements' errors in proportion.", "The states at the Fermi level are averaged over about 0.1 eV.", "The formation energy is relative to fcc Ca, fcc Rh and α-Ga.", "Our list of phases has no other structure of this formula, so none was compared."], "values": {"formation_energy_eV_per_atom": -0.697, "energy_above_hull_meV_per_atom": 3, "cohesive_energy_eV_per_atom": 4.71, "band_gap_eV": 0.0, "states_at_fermi_level_per_eV_per_atom": 0.5, "unenhanced_sommerfeld_coefficient_mJ_per_K2_per_mol_of_atoms": 1.19, "density_g_per_cm3": 7.91, "volume_Å3_per_atom": 17.08, "magnetic_order": "none", "dimensions_of_bonding": 3, "is_polar": false, "nearest_neighbours_Å": {"Rh–Ga": 2.49, "Ca–Ga": 3.23}, "neighbours": {"Ca": "6 Ga at 3.23 Å, 12 Rh at 3.38 Å and 2 Ca at 3.79 Å", "Rh": "4 Ga at 2.49 Å, 4 Rh at 2.79 Å and 4 Ca at 3.38 Å", "Ga": "6 Rh at 2.49 Å, 3 Ca at 3.23 Å and 3 Ga at 3.23 Å"}, "lowest_mixture_of_other_formulas": [{"formula": "Ca2Rh5Ga3", "space_group": "R-3m", "share_of_atoms": 0.833, "formation_energy_eV_per_atom": -0.695, "structure_is_by_analogy": true}, {"formula": "RhGa", "space_group": "Pm-3m", "share_of_atoms": 0.167, "formation_energy_eV_per_atom": -0.727, "structure_is_from": "the Materials Project"}], "energy_above_that_mixture_meV_per_atom": 3}, "structure": {"cell": {"a": 5.587, "c": 3.791}, "sites": [["Ca", "1a", 0, 0, 0], ["Rh", "3g", 0.5, 0, 0.5], ["Ga", "2c", "1/3", "2/3", 0]], "relaxed_in": "r²SCAN", "before_relaxation": {"source": "a calculated one from the Open Quantum Materials Database", "space_group": "P6/mmm", "cell": {"a": 5.616, "c": 3.859}, "sites": [["Ca", "1a", 0, 0, 0], ["Rh", "3g", 0.5, 0, 0.5], ["Ga", "2c", "1/3", "2/3", 0]]}}, "notes_on_the_results": {"notes": ["The relaxed crystal is itself among the listed phases, one from OQMD.", "No lower state came from starting with parallel spins."]}, "run_times": {"relaxation_and_ground_state": ["The learned potential PET-MAD, first guess at the structure, which DFT may not use (6 atoms): 11 s on 4 vCPUs (Intel Xeon).", "r²SCAN single point, 5 runs (6 atoms): from 5 s (490 k-points, light settings) to 27 s (1,053 k-points) on 4 vCPUs, summing to 57 s.", "r²SCAN relaxation, 2 runs (6 atoms): 6 s (490 k-points, 4 steps) and 15 s (1,053 k-points, 5 steps) on 4 vCPUs (AMD EPYC).", "r²SCAN single point with band energies (6 atoms, 539 k-points, bands at 185 k-points): 10 s on 4 vCPUs (Intel Xeon 6975P-C).", "Together these used 6.6 vCPU-minutes."]}}